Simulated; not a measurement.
{"title": "Ca dissolved in Ru", "series": ["Ca in elemental metals, on the host's site", "Guests in Ru, on the host's site"], "method": "Plane-wave PAW DFT in our DFT code, in a neutral periodic cell of the ideal crystal, of fixed size, at 0 K, with no zero-point energy or spin–orbit coupling. The learned potential PET-OMat-S 1.0 proposed starting structures, and gives none of the values. r²SCAN relaxed them with quicker settings: a 3×3×2 k-mesh, a smearing of 0.2 eV, coarser grids, larger cores for a host's late metals, and plane waves that fade out around 390 eV. r²SCAN's energies are single points at those structures, on a 6×6×5 mesh (interpolated from a coarser one) with that cutoff at 450 eV and a search for lower electronic and magnetic states, and are extrapolated from a smearing of 0.1 eV to none. PBEsol, RPBE and optB86b-vdW gave single points on the coarse mesh, with spin only where r²SCAN has moments and with those structures stretched to each one's own lattice, and take r²SCAN's correction for the mesh.", "definitions": "A solution energy is that of putting one guest atom in the crystal, and is positive where that costs energy. The guest comes from face-centred cubic Ca. A removed host atom joins the host. A relaxation volume is by how much the defect would swell the crystal at a fixed shape (which the bulk modulus also assumes), from the cell's pressure. The strain energy is roughly what that swelling would take off the solution energy, and hasn't been taken off. A route's highest saddle includes the making of any vacancy, and so is its activation energy in equilibrium, along its easiest direction. Routes and sites that aren't listed aren't compared, and may be lower.", "known_errors": "These solution energies haven't been checked against measurements. In metals, solutes' activation energies by vacancies were on average 6% off the measured ones, and their differences 74%. That misses our mark for the differences. In tests, a final mesh 1.6 times as dense moved 9 solution energies by 0.03 eV on average (0.9% of their size, and 0.06 eV at most). Cells of twice the size moved 15 solution energies by 0.05 eV on average (1.4% of their size, and 0.19 eV at most). VASP in our DFT code's place moved 9 solution energies by 0.01 eV on average (0.3% of their size, and 0.03 eV at most).", "host": {"name": "Ru", "structure": "hexagonal close-packed", "space_group": "P6_3/mmc (194)", "r²SCAN lattice constants, Å": [2.704, 2.704, 4.263], "r²SCAN bulk modulus, GPa": 338, "supercell": "96 sites, at least 10.82 Å from their images"}, "sites": {"on the Ru site": {"solution energy, eV": {"r²SCAN": 2.59, "PBEsol": 2.66, "RPBE": 2.65, "optB86b-vdW": 2.4}, "agreement": "r²SCAN, PBEsol, RPBE and optB86b-vdW put it from 2.40 to 2.66 eV, a spread of 10% of r²SCAN's value.", "in r²SCAN": {"guest's nearest atoms' distances, Å": {"Ru": [2.74, 2.74, 2.74, 2.74, 2.74, 2.74, 2.78, 2.78, 2.78, 2.78, 2.78, 2.78]}, "guest's Bader charge, e": 1.14, "guest's Bader volume, Å³": 9.8, "guest's moment, μB": 0.0, "relaxation volume, Å³": 7.9, "those distances in the perfect crystal, Å": {"Ru": [2.64, 2.64, 2.64, 2.64, 2.64, 2.64, 2.7, 2.7, 2.7, 2.7, 2.7, 2.7]}, "guest's distance from the site, Å": 0.0, "largest move of a host atom, Å": 0.1, "strain energy of the fixed cell, eV": 0.05, "atoms around the guest (x y z from it, Å)": "Ru 1.39 -0.80 -2.21; Ru 1.39 -0.80 2.22; Ru -1.39 -0.80 2.21; Ru -1.39 -0.80 -2.21; Ru 0.00 1.61 -2.21; Ru 0.00 1.61 2.21; Ru 1.39 -2.41 0.00; Ru 2.78 0.00 0.00; Ru -1.39 -2.41 0.00; Ru -2.78 0.00 0.00; Ru -1.39 2.41 0.00; Ru 1.39 2.41 0.00"}}}, "compared": {"each route's highest saddle over the guest on its lowest site, eV": {"by vacancies": {"r²SCAN": 4.28, "PBEsol": 4.56, "RPBE": 3.94, "optB86b-vdW": 4.36}}}, "run_times": ["r²SCAN relaxation of the perfect supercell, in our DFT code (96 atoms): 94 s on 16 vCPUs (AMD EPYC).", "r²SCAN single points at the full cutoff, on the fine mesh with a search for lower electronic states, and on the coarse mesh, in our DFT code (96 atoms): 882 s on 16 vCPUs (AMD EPYC).", "single points in PBEsol, RPBE, optB86b-vdW, in our DFT code (96 atoms): 190 s on 8 vCPUs (AMD EPYC).", "relaxations of a reference crystal or molecule in each functional, in our DFT code, 4 runs (2 to 4 atoms): 6 to 19 s each on 8 vCPUs (AMD EPYC, Intel Xeon 6975P-C).", "a search for single sites' forms with the learned potential PET-OMat-S 1.0, which only proposes structures (96 atoms): 41 s on 4 vCPUs (AMD EPYC).", "r²SCAN relaxations of one site, in our DFT code (96 atoms): 132 s on 8 vCPUs (AMD EPYC 9755).", "r²SCAN single points at the full cutoff, on the fine mesh with a search for lower electronic states, and on the coarse mesh, in our DFT code (96 atoms): 61 s on one H100.", "single points in PBEsol, RPBE, optB86b-vdW, in our DFT code (96 atoms): 19 s on one H100."]}